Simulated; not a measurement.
{"formula": "BaAgCd2", "space_group": "Cmcm", "property": "relaxed structure and formation energy", "method": {"name": "r²SCAN", "program": "dft", "known_error": "On alloys and other crystals with few anions or none in our tests, it missed measured formation enthalpies by 0.05 eV per atom and volumes by 1.5% on average. Its competing phases and elements may have used any of our builds. Put on one zero, their energies agreed within 0.13 meV per atom in nine of ten, but about one magnetic run in fifty ended in another state."}, "notes": ["A learned potential took the relaxation's first steps, and DFT finished it. No distortion of lower symmetry was looked for, except any that an order of spins or orbitals brings, so the crystal may be unstable against one.", "The hull is built from a list of measured and predicted phases of these elements, in the same method. Most of those were relaxed by a learned potential and then loosely by DFT, which in a few left the potential's cell as it was.", "In our tests the cohesive energies of 22 transition metals missed by 0.4 eV per atom on average, and a compound carries its elements' errors in proportion.", "The states at the Fermi level are averaged over about 0.1 eV.", "The formation energy is relative to bcc Ba, fcc Ag and hcp Cd.", "Our list of phases has no other structure of this formula, so none was compared."], "values": {"formation_energy_eV_per_atom": -0.315, "energy_above_hull_meV_per_atom": 0, "cohesive_energy_eV_per_atom": 2.08, "band_gap_eV": 0.0, "states_at_fermi_level_per_eV_per_atom": 0.43, "unenhanced_sommerfeld_coefficient_mJ_per_K2_per_mol_of_atoms": 1.02, "density_g_per_cm3": 7.09, "volume_Å3_per_atom": 27.53, "magnetic_order": "none", "dimensions_of_bonding": 3, "is_polar": false, "nearest_neighbours_Å": {"Ag–Cd": 2.92, "Ba–Ag": 3.23}, "neighbours": {"Ba": "3 Ag (1 at 3.23 and 2 at 3.39 Å) and 10 Cd (6 at 3.63 and 4 at 3.70 Å)", "Ag": "6 Cd (2 at 2.92 and 4 at 2.95 Å) and 3 Ba (1 at 3.23 and 2 at 3.39 Å)", "Cd": "3 Ag (1 at 2.92 and 2 at 2.95 Å), 4 Cd (1 at 3.13, 2 at 3.39 and 1 at 3.58 Å) and 5 Ba (3 at 3.63 and 2 at 3.70 Å)"}, "lowest_mixture_of_other_formulas": [{"formula": "Ba2Ag5Cd5", "space_group": "Pmmm", "share_of_atoms": 0.5, "formation_energy_eV_per_atom": -0.241, "structure_is_from": "Alexandria"}, {"formula": "BaCd2", "space_group": "Imma", "share_of_atoms": 0.438, "formation_energy_eV_per_atom": -0.377, "structure_is_from": "the Materials Project"}, {"formula": "BaAg2", "space_group": "P6/mmm", "share_of_atoms": 0.062, "formation_energy_eV_per_atom": -0.291, "structure_is_from": "the Materials Project"}], "energy_above_that_mixture_meV_per_atom": -11}, "structure": {"cell": {"a": 4.703, "b": 11.343, "c": 8.258}, "sites": [["Ba", "4c", 0, 0.0595, 0.25], ["Ag", "4c", 0, 0.7751, 0.25], ["Cd", "8f", 0, 0.3486, 0.0603]], "relaxed_in": "r²SCAN", "before_relaxation": {"source": "a calculated one from the Alexandria database", "space_group": "Cmcm", "cell": {"a": 4.808, "b": 11.38, "c": 8.281}, "sites": [["Ba", "4c", 0, 0.0649, 0.25], ["Ag", "4c", 0, 0.7775, 0.25], ["Cd", "8f", 0, 0.3544, 0.0601]]}}, "notes_on_the_results": {"notes": ["The BaAg₂ in the mixture lies 7 meV per atom below a measured form, which is in space group Imma (COD 2009180).", "No lower state came from starting with parallel spins."]}, "run_times": {"relaxation_and_ground_state": ["The learned potential PET-MAD, first guess at the structure, which DFT may not use (8 atoms): 12 s on 4 vCPUs (AMD EPYC).", "r²SCAN single point, 5 runs (8 atoms): from 8 s (162 k-points, light settings) to 36 s (162 k-points, spin-polarised, light settings) on 4 vCPUs, summing to 87 s.", "r²SCAN relaxation (8 atoms, 192 k-points, 6 steps): 8 s on 16 vCPUs (AMD EPYC).", "r²SCAN single point with band energies (8 atoms, 240 k-points, bands at 172 k-points): 18 s on 16 vCPUs (Intel Xeon).", "Together these used 14 vCPU-minutes."]}}